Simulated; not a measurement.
{"series": "Guests put into the same voids of amorphous Cu₅₀Ta₅₀, in which only the guest changes", "guest": "Pd", "host": "amorphous Cu₅₀Ta₅₀", "what": "One extra Pd atom, put in turn into each cell's roomiest void and the roomiest that lies 4.5 Å or more from that, and the lowest way that was found out of the place in which it comes to rest. That can be the site of a host atom, which it has pushed away. These are single hops, often uphill or with neighbours moving too, and not a path across the film.", "method": "Plane-wave PAW DFT in our DFT code, in neutral cells at the host's own lattice, with a Gaussian smearing of 0.1 eV and no vibrational terms. r²SCAN relaxed the atoms to about 0.025 eV/Å, and ran climbing-image elastic bands to 0.06, at the one k-point (¼, ¼, ¼) and without the program's default test that a top has only one unstable direction. Its energies are single points with a search for lower electronic states, on a shifted 2×2×2 mesh, with a smooth cutoff centred on 510 eV, and are extrapolated to no smearing. PBEsol and RPBE have the same structures, scaled to the host's volume in that functional, with no relaxation or search of their own, so a very low barrier can come out negative. They start from r²SCAN's state, or for a foreign guest from V to Ni afresh, with a moment on it.", "search": "The learned potential PET-MAD-S 1.6 let the guest fall, up to six times, to any lower state that it found within 2 Å or behind a barrier under 0.3 eV. It then pulled it in up to 16 directions until it rested in a well 2 Å or more away, and relaxed up to six of those paths. r²SCAN ran up to four of the lowest. From r²SCAN's start, another learned potential then made bands to up to 32 points around the guest, and r²SCAN ran up to three of the lowest. Where r²SCAN met a lower start, both searches proposed again from there, for up to six rounds in all. r²SCAN's lowest band from the last start that moves the guest 1.8 Å or more is given, with any that ends in a well preferred.", "definitions": "The solution energy is the cell's with the guest, less the host's and that of an atom of the guest's element. Where the host relaxed to a lower state once the guest was taken out, that state is the reference (host_settled_by_eV). The barrier is the path's top over its start, and the top over the element is the sum of those two. Any settling of the glass along the path counts in its top and end. An element's reference is its crystal, relaxed in each functional: face-centred cubic Pd (μB an atom: 0.4 in r²SCAN, 0.2 in PBEsol, 0.4 in RPBE, though the real metal is no magnet). A rate is (kT/h) exp(−barrier/kT), with that prefactor assumed, for a guest that is already at the start. It ignores the hop back, and so is no rate of diffusion. Neighbours lie within 0.45 Å of the sum of the two covalent radii. Charges and volumes are Bader's, and are null where the program warned of unstable basins at or beside the guest, and for Be, whose charges proved erratic. Moments are Hirshfeld's, and in a host that is otherwise no magnet a small one on the cell alone may be an artefact. atoms_near lists those within 3.6 Å of the guest, by their x, y and z from it in Å. band is at the one k-point, and gives each image's distance of the guest from its start in Å, and its energy in eV. Of the other bands, an unfinished one was usually stopped as too high, so its top is no saddle, and one to no well ends under 0.05 eV below its top. band's_warnings are the program's own codes. estimated_change_at_a_relaxed_volume_eV comes from the pressures and the bulk modulus, and isn't included in any value.", "lab_check": "This missed its check. In 16 scored cases in glasses of metals alone, the main method's mean barrier was on average 48% from the measured activation energy of diffusion (Hahn et al., 1987; Dörner and Mehrer, 1991; Sharma et al., 1994; Faupel et al., 2003; Rigoni et al., 2024), and too low in all, where our mark was 20%. So these single hops' barriers and rates shouldn't be taken for those of long-range diffusion. Changes between guests in one glass were off by a mean of 0.18 eV, or 65% of their measured size, and 8 of the 8 over 0.3 eV had the right sign. Ag's mean barrier in CuZr was 32% over a doubtful measurement that we had set aside beforehand. No solution energy was checked.", "known_errors": "Sites differ, so in nitrides and carbides a case's mean solution energy has a standard error of about 0.24 eV (34% of its typical size), and its mean barrier one of 0.23 eV (18%). In other hosts those are 0.16 eV (26%) and 0.18 eV (16%). A missed path leaves a barrier too high, and a missed site leaves a solution energy too high and usually its barrier too low. A settling of the glass that no run exposed counts as binding, and leaves a solution energy too low. The later rounds of the search lowered the first round's top by over 0.1 eV in 161 of 791 voids. In 5% of hops the motion across the top is chiefly the host's, so the barrier of the guest's own step may differ. In 15 cases, a search twice as hard from another seed moved 90 solution energies by a mean of 0.24 eV (31% of their mean size): 22 down and 14 up by over 0.1 eV, and at worst by 2.0. It moved 88 barriers by a mean of 0.29 eV (22% of their mean size): 22 down and 24 up by over 0.1 eV, and at worst by 2.5. It moved those 15 cases' mean barriers by a mean of 0.16 eV (12% of their mean size). Going from the one k-point to the mesh moved 1309 barriers of voids and vacancies by a mean of 0.05 eV (5% of their mean size), and a 3×3×3 mesh then moved 16 voids' barriers by a mean of 0.02 eV (1% of their mean size). VASP's r²SCAN, on the same structures, differed from 23 barriers by a mean of 0.005 eV (0.5% of their mean size). The test of a top's order left 13 voids' barriers unchanged, 12 of them in metallic glasses. Three more, in trial cells of nitrides, gave no comparison, as the repeat found a lower start. No larger cell was tried.", "the_host": {"cells": "3 periodic cells with no surface, chosen from four or five for a low energy and no strong Bragg peak, though so small a cell can be partly ordered or demixed. Learned potentials quenched them from the melt (NEP89, under 1 GPa, at about 2 K/ps; PET-MAD-S 1.6 at about 50 K/ps). The learned PET-MAD-S 1.6 annealed each briefly and kept whichever of 550 or more local disturbances, swaps of unlike atoms among them, lowered it, and r²SCAN relaxed it to about zero stress. Such a glass can still settle further, and a deposited film can be more porous, less pure or crystalline.", "atoms_in_a_cell": {"Cu": 50, "Ta": 50}, "in_r²SCAN_without_spin": {"density_g_cm3": 13.54, "one_cell's_rough_bulk_modulus_GPa": 190, "states_at_the_Fermi_level_per_eV_and_atom": 0.66}}, "over_the_voids": {"solution_energy_eV": {"count": 6, "mean": {"r²SCAN": -0.16, "PBEsol": -0.2, "RPBE": -0.12}, "r²SCAN's_range": [-0.6], "r²SCAN's_standard_error": 0.14, "methods'_agreement_beyond_0.05_eV": {"on_each_member's_sign": {"agree": 5, "disagree": 0, "too_close_to_tell": 1}, "on_each_pair's_order": {"agree": 13, "disagree": 0, "too_close_to_tell": 2}}}, "barrier_eV": {"count": 6, "mean": {"r²SCAN": 1.36, "PBEsol": 1.34, "RPBE": 1.22}, "r²SCAN's_range": [0.98, 1.73], "r²SCAN's_standard_error": 0.13, "methods'_agreement_beyond_0.05_eV": {"on_each_member's_sign": {"agree": 6, "disagree": 0}, "on_each_pair's_order": {"agree": 13, "disagree": 1, "too_close_to_tell": 1}}}, "top_over_the_element_eV": {"count": 6, "mean": {"r²SCAN": 1.21, "PBEsol": 1.14, "RPBE": 1.1}, "r²SCAN's_range": [0.87], "r²SCAN's_standard_error": 0.16, "methods'_agreement_beyond_0.05_eV": {"on_each_member's_sign": {"agree": 6, "disagree": 0}, "on_each_pair's_order": {"agree": 9, "disagree": 2, "too_close_to_tell": 4}}}}, "voids": [{"cell": 1, "took_the_site_of_a_host_atom": "Cu", "solution_energy_eV": {"PBEsol": 0.27, "RPBE": 0.36}, "barrier_eV": {"PBEsol": 1.63, "RPBE": 1.32}, "top_over_the_element_eV": {"PBEsol": 1.9, "RPBE": 1.67}, "end_over_start_eV": {"PBEsol": 0.85, "RPBE": 0.55}, "log10_of_the_hop's_rate_per_s": {"100 °C": {"r²SCAN": -9.3, "PBEsol": -9.1, "RPBE": -4.9, "spread": 4.4}, "400 °C": {"r²SCAN": 0.9, "PBEsol": 0.9, "RPBE": 3.3, "spread": 2.4}}, "in_r²SCAN": {"start's_distance_from_the_void_Å": 2.1, "at_the_start": {"neighbours": {"Cu": {"count": 10, "shortest_Å": 2.52, "mean_Å": 2.77}, "Ta": {"count": 4, "shortest_Å": 2.56, "mean_Å": 2.78}}, "charge_e": -0.73, "volume_Å³": 16.8, "moment_μB": 0.0}, "host_atoms_displaced_over_1_Å_at_the_start": {"Cu": 2}, "rise_in_the_cell's_pressure_on_insertion_GPa": 1.96, "estimated_change_at_a_relaxed_volume_eV": {"solution_energy": -0.1, "barrier": -0.07}, "at_the_top": {"neighbours": {"Cu": {"count": 7, "shortest_Å": 2.36, "mean_Å": 2.73}, "Ta": {"count": 5, "shortest_Å": 2.54, "mean_Å": 2.81}}, "charge_e": -0.85, "volume_Å³": 17.1, "moment_μB": 0.0, "atoms_near": "Cu -1.73 -1.59 0.10; Cu 0.68 2.01 1.09; Ta 0.85 -0.77 -2.26; Cu 1.32 -2.24 0.57; Ta -2.42 1.09 -0.42; Ta -0.10 -1.14 2.50; Cu 1.84 1.87 -1.09; Cu -1.82 -0.98 -2.00; Ta 2.87 -0.26 0.48; Cu -0.64 2.79 -0.76; Cu -0.74 1.27 -2.67; Ta -1.65 1.40 2.32; Cu 1.58 0.80 2.84; Ta -0.33 -3.23 -1.44"}, "moving_most_across_the_top": "Cu, 2.4 Å from the guest", "at_the_end": {"neighbours": {"Cu": {"count": 4, "shortest_Å": 2.45, "mean_Å": 2.61}, "Ta": {"count": 8, "shortest_Å": 2.53, "mean_Å": 2.91}}, "charge_e": -1.04, "volume_Å³": 17.5, "moment_μB": 0.0}, "jump_Å": 3.71, "neighbours_left_behind": 11, "other_atoms_that_moved_over_1_Å": ["Cu 2.5", "Cu 2.4", "Cu 1.6", "Cu 1.4", "Ta 1.1"], "band": [[0.0, 0.0], [0.3, 0.27], [0.8, 0.36], [1.3, 0.31], [1.7, 0.59], [2.1, 0.87], [2.6, 1.49], [3.0, 1.7], [3.3, 1.49], [3.5, 1.13], [3.7, 0.93]], "other_bands'_tops_eV": ["1.22 (to no well)", "1.85 (unfinished)", "2.13 (unfinished)", "2.25 (unfinished)"], "moved_with_spin": false, "rise_in_the_cell's_pressure_from_start_to_top_GPa": 0.62}}, {"cell": 1, "solution_energy_eV": {"r²SCAN": 0.14, "PBEsol": 0.05, "RPBE": 0.04}, "barrier_eV": {"r²SCAN": 0.98, "PBEsol": 0.91, "RPBE": 0.75}, "top_over_the_element_eV": {"r²SCAN": 1.13, "PBEsol": 0.96, "RPBE": 0.8}, "end_over_start_eV": {"r²SCAN": 0.56, "PBEsol": 0.51, "RPBE": 0.48}, "log10_of_the_hop's_rate_per_s": {"100 °C": {"r²SCAN": -0.4, "PBEsol": 0.6, "RPBE": 2.7, "spread": 3.1}, "400 °C": {"r²SCAN": 5.8, "PBEsol": 6.3, "RPBE": 7.5, "spread": 1.7}}, "in_r²SCAN": {"start's_distance_from_the_void_Å": 0.7, "at_the_start": {"neighbours": {"Cu": {"count": 5, "shortest_Å": 2.47, "mean_Å": 2.59}, "Ta": {"count": 6, "shortest_Å": 2.47, "mean_Å": 2.78}}, "charge_e": -1.04, "volume_Å³": 17.1, "moment_μB": 0.0, "atoms_near": "Ta 1.75 -1.71 -0.35; Cu -1.76 1.21 -1.24; Cu 0.36 2.40 -0.58; Cu 0.84 -0.97 2.15; Ta -1.03 1.43 1.91; Cu 0.58 0.94 -2.52; Ta -0.80 -1.39 -2.24; Cu 2.39 1.00 -0.95; Ta -2.62 -0.73 0.47; Ta -0.60 -2.93 0.34; Ta 1.89 1.46 1.92"}, "host_atoms_displaced_over_1_Å_at_the_start": {"Ta": 1}, "rise_in_the_cell's_pressure_on_insertion_GPa": 2.03, "estimated_change_at_a_relaxed_volume_eV": {"solution_energy": -0.1, "barrier": -0.04}, "at_the_top": {"neighbours": {"Cu": {"count": 3, "shortest_Å": 2.46, "mean_Å": 2.74}, "Ta": {"count": 7, "shortest_Å": 2.41, "mean_Å": 2.76}}, "charge_e": -1.18, "volume_Å³": 18.3, "moment_μB": 0.0, "atoms_near": "Ta -2.35 0.45 0.32; Cu 1.69 0.05 1.78; Ta 2.39 0.00 -0.90; Ta 0.55 -2.48 -0.35; Cu -0.89 1.99 -1.47; Ta -0.25 2.36 1.51; Ta 0.30 -0.50 -2.82; Ta -0.87 -0.23 2.84; Ta -2.01 -1.79 -1.55; Cu 1.23 2.80 -0.70"}, "moving_most_across_the_top": "the guest", "at_the_end": {"neighbours": {"Cu": {"count": 2, "shortest_Å": 2.43, "mean_Å": 2.57}, "Ta": {"count": 9, "shortest_Å": 2.47, "mean_Å": 2.88}}, "charge_e": -1.24, "volume_Å³": 18.4, "moment_μB": 0.0}, "jump_Å": 2.17, "neighbours_left_behind": 5, "other_atoms_that_moved_over_1_Å": ["Ta 1.3"], "band": [[0.0, 0.0], [0.3, 0.22], [0.8, 0.55], [1.0, 0.75], [1.4, 0.98], [1.9, 0.7], [2.2, 0.58]], "other_bands'_tops_eV": ["0.98", "1.36", "1.38", "1.36 (unfinished)", "1.63 (unfinished)"], "moved_with_spin": false, "rise_in_the_cell's_pressure_from_start_to_top_GPa": 0.37}}, {"cell": 2, "took_the_site_of_a_host_atom": "Cu", "solution_energy_eV": {"r²SCAN": -0.18, "PBEsol": -0.2, "RPBE": -0.13}, "barrier_eV": {"r²SCAN": 1.05, "PBEsol": 1.06, "RPBE": 1.05}, "top_over_the_element_eV": {"r²SCAN": 0.87, "PBEsol": 0.86, "RPBE": 0.92}, "end_over_start_eV": {"r²SCAN": -0.05, "PBEsol": -0.07, "RPBE": -0.03}, "log10_of_the_hop's_rate_per_s": {"100 °C": {"r²SCAN": -1.3, "PBEsol": -1.5, "RPBE": -1.4, "spread": 0.2}, "400 °C": {"r²SCAN": 5.3, "PBEsol": 5.2, "RPBE": 5.3, "spread": 0.1}}, "in_r²SCAN": {"start's_distance_from_the_void_Å": 2.0, "at_the_start": {"neighbours": {"Cu": {"count": 9, "shortest_Å": 2.38, "mean_Å": 2.74}, "Ta": {"count": 4, "shortest_Å": 2.6, "mean_Å": 2.8}}, "charge_e": -0.78, "volume_Å³": 17.0, "moment_μB": 0.0, "atoms_near": "Cu -0.31 -2.19 0.87; Cu 1.52 -1.17 -1.71; Cu 0.12 0.57 -2.51; Ta 0.52 1.80 1.80; Ta -1.00 2.40 -0.81; Cu 1.24 -0.71 2.37; Cu -2.27 0.38 -1.56; Cu 2.72 0.36 0.71; Cu -0.98 -1.65 -2.16; Ta -2.59 0.66 1.16; Cu -2.42 -1.61 -0.23; Ta 1.92 1.89 -1.26; Cu 2.16 -1.97 0.55; Cu -0.97 -0.39 2.98"}, "host_atoms_displaced_over_1_Å_at_the_start": {"Cu": 3}, "rise_in_the_cell's_pressure_on_insertion_GPa": 1.79, "estimated_change_at_a_relaxed_volume_eV": {"solution_energy": -0.08, "barrier": -0.02}, "at_the_top": {"neighbours": {"Cu": {"count": 7, "shortest_Å": 2.37, "mean_Å": 2.61}, "Ta": {"count": 4, "shortest_Å": 2.55, "mean_Å": 2.91}}, "charge_e": -0.73, "volume_Å³": 17.3, "moment_μB": 0.0, "atoms_near": "Cu -1.61 -1.00 1.42; Cu -0.86 0.75 -2.08; Cu 0.03 -2.39 -0.46; Cu 1.88 0.65 1.48; Ta 0.97 2.26 -0.66; Cu 1.28 -1.76 1.45; Cu -2.04 -1.41 -1.47; Ta 2.82 -0.68 -0.59; Ta -0.48 1.92 2.26; Cu 0.21 -0.42 3.07; Ta -1.90 2.48 -0.20; Cu -3.32 0.60 -0.96"}, "moving_most_across_the_top": "the guest", "at_the_end": {"neighbours": {"Cu": {"count": 8, "shortest_Å": 2.48, "mean_Å": 2.69}, "Ta": {"count": 5, "shortest_Å": 2.58, "mean_Å": 2.94}}, "charge_e": -0.72, "volume_Å³": 17.2, "moment_μB": 0.0}, "jump_Å": 2.45, "neighbours_left_behind": 6, "other_atoms_that_moved_over_1_Å": ["Cu 3.0", "Cu 2.5"], "band": [[0.0, 0.0], [0.1, 0.25], [0.3, 0.51], [0.7, 0.91], [1.2, 1.08], [1.7, 1.0], [2.3, 0.77], [2.6, 0.59], [2.6, 0.51], [2.5, 0.16], [2.5, -0.06]], "other_bands'_tops_eV": ["1.08", "1.08", "2.27", "1.55 (unfinished)"], "moved_with_spin": false, "rise_in_the_cell's_pressure_from_start_to_top_GPa": 0.26}}, {"cell": 2, "took_the_site_of_a_host_atom": "Cu", "solution_energy_eV": {"r²SCAN": -0.18, "PBEsol": -0.23, "RPBE": -0.11}, "barrier_eV": {"r²SCAN": 1.18, "PBEsol": 1.19, "RPBE": 1.06}, "top_over_the_element_eV": {"r²SCAN": 0.99, "PBEsol": 0.96, "RPBE": 0.95}, "end_over_start_eV": {"r²SCAN": 0.22, "PBEsol": 0.18, "RPBE": 0.1}, "log10_of_the_hop's_rate_per_s": {"100 °C": {"r²SCAN": -3.0, "PBEsol": -3.2, "RPBE": -1.4, "spread": 1.8}, "400 °C": {"r²SCAN": 4.3, "PBEsol": 4.2, "RPBE": 5.2, "spread": 1.0}}, "in_r²SCAN": {"start's_distance_from_the_void_Å": 2.8, "at_the_start": {"neighbours": {"Cu": {"count": 7, "shortest_Å": 2.48, "mean_Å": 2.77}, "Ta": {"count": 6, "shortest_Å": 2.62, "mean_Å": 2.86}}, "charge_e": -0.97, "volume_Å³": 17.9, "moment_μB": 0.0}, "host_atoms_displaced_over_1_Å_at_the_start": {"Cu": 3}, "rise_in_the_cell's_pressure_on_insertion_GPa": 1.87, "estimated_change_at_a_relaxed_volume_eV": {"solution_energy": -0.09, "barrier": -0.03}, "at_the_top": {"neighbours": {"Cu": {"count": 5, "shortest_Å": 2.49, "mean_Å": 2.67}, "Ta": {"count": 5, "shortest_Å": 2.58, "mean_Å": 2.74}}, "charge_e": -0.98, "volume_Å³": 18.1, "moment_μB": 0.0}, "moving_most_across_the_top": "the guest", "at_the_end": {"neighbours": {"Cu": {"count": 6, "shortest_Å": 2.43, "mean_Å": 2.64}, "Ta": {"count": 5, "shortest_Å": 2.57, "mean_Å": 2.76}}, "charge_e": -0.9, "volume_Å³": 17.0, "moment_μB": 0.0}, "jump_Å": 2.73, "neighbours_left_behind": 7, "other_atoms_that_moved_over_1_Å": ["Ta 2.6", "Cu 2.6", "Cu 2.5"], "band": [[0.0, 0.0], [0.1, 0.29], [0.3, 0.59], [0.5, 0.42], [0.9, 0.85], [1.2, 1.09], [1.4, 1.1], [1.9, 1.13], [2.3, 0.96], [2.6, 0.5], [2.7, 0.27]], "other_bands'_tops_eV": ["1.13", "1.13", "1.14", "2.86 (unfinished)", "3.38 (unfinished)"], "moved_with_spin": false, "rise_in_the_cell's_pressure_from_start_to_top_GPa": 0.34}}, {"cell": 3, "took_the_site_of_a_host_atom": "Cu", "solution_energy_eV": {"r²SCAN": -0.6, "PBEsol": -0.62, "RPBE": -0.43}, "barrier_eV": {"r²SCAN": 1.73, "PBEsol": 1.7, "RPBE": 1.62}, "top_over_the_element_eV": {"r²SCAN": 1.14, "PBEsol": 1.08, "RPBE": 1.19}, "end_over_start_eV": {"r²SCAN": 1.3, "PBEsol": 1.31}, "log10_of_the_hop's_rate_per_s": {"100 °C": {"r²SCAN": -10.5, "PBEsol": -10.1, "RPBE": -8.9, "spread": 1.6}, "400 °C": {"r²SCAN": 0.2, "PBEsol": 0.4, "RPBE": 1.1, "spread": 0.9}}, "in_r²SCAN": {"start's_distance_from_the_void_Å": 3.1, "at_the_start": {"neighbours": {"Cu": {"count": 5, "shortest_Å": 2.65, "mean_Å": 2.81}, "Ta": {"count": 8, "shortest_Å": 2.61, "mean_Å": 2.94}}, "charge_e": -0.99, "volume_Å³": 18.6, "moment_μB": 0.0}, "host_atoms_displaced_over_1_Å_at_the_start": {"Cu": 4}, "rise_in_the_cell's_pressure_on_insertion_GPa": 1.7, "estimated_change_at_a_relaxed_volume_eV": {"solution_energy": -0.07, "barrier": -0.05}, "at_the_top": {"neighbours": {"Cu": {"count": 4, "shortest_Å": 2.47, "mean_Å": 2.58}, "Ta": {"count": 6, "shortest_Å": 2.58, "mean_Å": 2.82}}, "charge_e": -1.02, "volume_Å³": 18.4, "moment_μB": 0.0, "atoms_near": "Cu 0.09 -1.51 -1.95; Cu 1.62 -1.38 1.29; Cu -1.31 -2.21 0.00; Ta -0.66 2.49 -0.01; Ta 2.10 1.63 0.62; Ta -2.75 0.05 -0.13; Cu 1.35 1.51 -1.95; Ta -0.62 -0.83 2.65; Ta -1.41 0.78 -2.52; Ta 2.71 -0.82 -1.06; Cu 1.60 0.56 2.89"}, "moving_most_across_the_top": "the guest", "at_the_end": {"neighbours": {"Cu": {"count": 5, "shortest_Å": 2.47, "mean_Å": 2.62}, "Ta": {"count": 7, "shortest_Å": 2.7, "mean_Å": 2.86}}, "charge_e": -1.02, "volume_Å³": 17.4, "moment_μB": 0.0}, "jump_Å": 2.42, "neighbours_left_behind": 6, "other_atoms_that_moved_over_1_Å": ["Cu 2.3", "Ta 2.2", "Cu 1.8"], "band": [[0.0, 0.0], [0.1, 0.1], [0.3, 0.48], [0.6, 0.9], [0.9, 1.35], [1.4, 1.65], [1.8, 1.73], [2.0, 1.69], [2.2, 1.5], [2.4, 1.3], [2.4, 1.23]], "other_bands'_tops_eV": ["1.73", "1.97 (to no well)", "2.53 (unfinished)", "3.27 (unfinished)"], "moved_with_spin": false, "rise_in_the_cell's_pressure_from_start_to_top_GPa": 0.53}}, {"cell": 3, "took_the_site_of_a_host_atom": "Cu", "barrier_eV": {"PBEsol": 1.54, "RPBE": 1.49}, "end_over_start_eV": {"PBEsol": -0.28, "RPBE": -0.24}, "log10_of_the_hop's_rate_per_s": {"100 °C": {"r²SCAN": -8.7, "PBEsol": -8.0, "RPBE": -7.3, "spread": 1.4}, "400 °C": {"r²SCAN": 1.2, "PBEsol": 1.6, "RPBE": 2.0, "spread": 0.8}}, "in_r²SCAN": {"start's_distance_from_the_void_Å": 1.7, "at_the_start": {"neighbours": {"Cu": {"count": 6, "shortest_Å": 2.64, "mean_Å": 2.87}, "Ta": {"count": 7, "shortest_Å": 2.56, "mean_Å": 2.87}}, "charge_e": -0.99, "volume_Å³": 18.5, "moment_μB": 0.0}, "host_atoms_displaced_over_1_Å_at_the_start": {"Cu": 3, "Ta": 1}, "rise_in_the_cell's_pressure_on_insertion_GPa": 1.94, "estimated_change_at_a_relaxed_volume_eV": {"solution_energy": -0.09, "barrier": -0.04}, "at_the_top": {"neighbours": {"Cu": {"count": 5, "shortest_Å": 2.49, "mean_Å": 2.63}, "Ta": {"count": 5, "shortest_Å": 2.56, "mean_Å": 2.89}}, "charge_e": -0.83, "volume_Å³": 18.4, "moment_μB": 0.0}, "moving_most_across_the_top": "Cu, 5.5 Å from the guest", "at_the_end": {"neighbours": {"Cu": {"count": 5, "shortest_Å": 2.48, "mean_Å": 2.63}, "Ta": {"count": 7, "shortest_Å": 2.67, "mean_Å": 2.87}}, "charge_e": -1.02, "volume_Å³": 17.4, "moment_μB": 0.0}, "jump_Å": 2.53, "neighbours_left_behind": 7, "other_atoms_that_moved_over_1_Å": ["Cu 2.8", "Cu 2.6", "Ta 2.4", "Ta 2.3", "Cu 2.3", "Cu 2.1", "Cu 1.8"], "band": [[0.0, 0.0], [0.2, 0.18], [0.6, 0.75], [1.1, 1.05], [1.4, 1.36], [1.6, 1.53], [2.0, 1.43], [2.2, 0.93], [2.3, 0.55], [2.5, 0.03], [2.5, -0.2]], "other_bands'_tops_eV": ["1.87 (unfinished)", "1.96 (unfinished)", "3.05 (unfinished)", "3.20 (unfinished)"], "moved_with_spin": false, "rise_in_the_cell's_pressure_from_start_to_top_GPa": 0.35}}], "run_times": ["a search for paths on the learned potential PET-MAD-S 1.6 (101 atoms): 3,249 s on 16 vCPUs (AMD EPYC).", "r²SCAN relaxations and elastic bands in our DFT code, for a guest in a void, 12 runs (101 atoms): 68 to 129 s each on one H100.", "searches for saddles and their ends with a learned potential, and not DFT, 6 runs (101 atoms): 56 to 103 s each on one shared H100.", "searches for lower electronic states, and single points in r²SCAN, PBEsol and RPBE, in our DFT code, 7 runs (100 to 101 atoms): 58 to 184 s each on one H100.", "r²SCAN relaxation of an element's crystal in our DFT code (1 atoms): 9 s on 8 vCPUs (AMD EPYC).", "PBEsol relaxation of an element's crystal in our DFT code (1 atoms): 9 s on 8 vCPUs (AMD EPYC).", "RPBE relaxation of an element's crystal in our DFT code (1 atoms): 8 s on 8 vCPUs (AMD EPYC).", "searches for lower electronic states, and single points in r²SCAN, PBEsol and RPBE, in our DFT code, 2 runs (100 atoms): 49 to 52 s each on one H200."]}